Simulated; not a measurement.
{"formula": "V3O5", "space_group": "P2/c", "property": "dielectric response", "method": {"name": "r²SCAN+U (U = 1 eV on V) finite displacements for the vibrations and the Born charges, by forces and Berry phases, and PBEsol+U (U = 2.4 eV on V) perturbation theory for the electronic permittivity, at 0 K, in its magnetic order", "program": "dft", "known_error": "In our tests on magnetic insulators, nearly all with a U, PBEsol's electronic permittivity on its own structures was typically 17% above the measured one (17 crystals, whose mean errors ran from 5 to 40%), and in CrN, where it stood in as it does here, both permittivities were about 35% above those of one measured film."}, "notes": ["The indices and the reflectance, at normal incidence, hold well below the gap and above the vibrations, and the polarisability is by Clausius and Mossotti's relation. A single permittivity is a mean over directions, and the single index and the reflectance follow from the mean electronic permittivity. The principal indices are listed lowest first, and the birefringence is their spread.", "Tensors have x along a and y in the plane of a and b, and a Born tensor is that of the atom at its site's listed position, with a row for each direction of the field. An element's sites are numbered in the structure's order.", "The listed frequencies are harmonic, at Γ and transverse, with each degenerate set given once. Stability away from Γ wasn't calculated.", "The remaining notes are on the crystal's structure and ground state.", "In our tests on oxides, the gap in r²SCAN with a U missed measured ones by 0.5 eV on average, and was about as often too wide as too narrow.", "r²SCAN+U can choose the wrong magnetic order, or give one to a crystal that really has none."], "caution": "Some of these results are doubtful; see the notes after them.", "values": {"static_permittivity": 20.6, "electronic_permittivity": 10.3, "ionic_permittivity": 10.3, "refractive_index": 3.21, "principal_refractive_indices": [2.994, 3.207, 3.413], "birefringence": 0.419, "reflectance_below_the_gap": 0.275, "electronic_polarisability_Å3_per_formula_unit": 14.9, "static_permittivity_tensor": [[24.0, 0, 1.0], [0, 19.5, 0], [1.0, 0, 18.3]], "electronic_permittivity_tensor": [[11.4, 0, 0.8], [0, 10.3, 0], [0.8, 0, 9.23]], "born_charges_e": [{"site": "V1", "mean": 4.16, "tensor": [[3.29, -1.89, -0.47], [-1.55, 5.35, 0.63], [-0.66, 0.42, 3.82]]}, {"site": "V2", "mean": 3.45, "tensor": [[4.27, -0.98, 0.24], [-0.67, 3.04, -1.26], [-0.44, -0.76, 3.05]]}, {"site": "V3", "mean": 3.27, "tensor": [[4.34, -0.82, 0.06], [-0.37, 2.15, -0.45], [0.36, -0.87, 3.34]]}, {"site": "V4", "mean": 4.6, "tensor": [[4.93, -0.44, 0.46], [-0.41, 4.3, 0.03], [0.28, -0.49, 4.57]]}, {"site": "O1", "mean": -2.4, "tensor": [[-1.72, 0, -0.05], [0, -2.67, 0], [0.64, 0, -2.82]]}, {"site": "O2", "mean": -2.54, "tensor": [[-1.84, 0, -0.58], [0, -2.64, 0], [-0.23, 0, -3.15]]}, {"site": "O3", "mean": -2.54, "tensor": [[-2.49, -0.25, 0.56], [-0.33, -2.15, -0.13], [0.15, -0.59, -2.98]]}, {"site": "O4", "mean": -1.82, "tensor": [[-3.04, 0.72, -0.6], [0.73, -1.43, 0.38], [-0.68, 0.35, -1.0]]}, {"site": "O5", "mean": -2.41, "tensor": [[-3.49, -0.18, -0.34], [0.01, -2.63, 0.44], [-0.28, 0.43, -1.12]]}, {"site": "O6", "mean": -2.43, "tensor": [[-2.27, -0.1, 0.3], [0.19, -1.78, -1.0], [0.52, -0.39, -3.25]]}], "infrared_active_frequencies_cm-1": [94, 133, 147, 158, 188, 194, 199, 203, 230, 232, 246, 246, 261, 269, 275, 288, 307, 308, 313, 317, 334, 338, 345, 360, 363, 365, 373, 381, 391, 416, 421, 425, 429, 448, 455, 467, 477, 481, 491, 494, 509, 521, 552, 562, 582, 582, 606, 629, 659, 694, 706], "permittivity_that_each_adds": [0.03, 0.01, 0.01, 0.15, 0.13, 0.19, 0.01, 0.03, 0.03, 0.06, 0.23, 0.17, 0.11, 0.1, 0.02, 0.05, 0.01, 0.47, 0.3, 0.05, 0.84, 0.37, 0.29, 0.31, 0.03, 0.65, 0.09, 0.13, 0.0, 0.2, 0.1, 0.81, 0.06, 0.04, 1.45, 0.27, 0.18, 0.12, 0.02, 1.25, 0.0, 0.18, 0.01, 0.04, 0.01, 0.1, 0.07, 0.14, 0.0, 0.32, 0.02], "other_optical_frequencies_cm-1": [157, 178, 188, 203, 223, 235, 243, 274, 292, 293, 299, 311, 322, 324, 335, 340, 342, 356, 375, 387, 404, 405, 414, 432, 440, 467, 481, 491, 496, 504, 539, 546, 549, 563, 572, 582, 600, 627, 638, 665, 723, 745], "highest_polar_longitudinal_frequency_cm-1": 740}, "measured": ["Measured: electronic permittivity 3.3 (semiconducting low-temperature phase, single crystal, 296 K, reflectance spectra)."], "structure": {"cell": {"a": 9.862, "b": 5.083, "c": 6.96, "beta": 109.14}, "sites": [["V", "2a", 0, 0, 0], ["V", "2b", 0.5, 0.5, 0], ["V", "4g", 0.1301, 0.495, 0.4082], ["V", "4g", 0.3662, 0.0032, 0.0916], ["O", "2e", 0, 0.1853, 0.25], ["O", "2f", 0.5, 0.2951, 0.25], ["O", "4g", 0.0781, 0.3413, 0.6357], ["O", "4g", 0.1992, 0.15, 0.0345], ["O", "4g", 0.3142, 0.3404, 0.4777], ["O", "4g", 0.4181, 0.1509, 0.863]], "relaxed_in": "r²SCAN+U (U = 1 eV on V)", "starting_structure": "a measured one from the Crystallography Open Database"}, "ground_state": {"method": "r²SCAN+U", "program": "dft", "energy_above_hull_meV_per_atom": 0, "magnetic_order": "ferromagnetic"}, "notes_on_the_results": {"notes": ["Perturbation theory here doesn't take r²SCAN with spin, so the electronic permittivity is PBEsol+U's, on the same structure. HSE06 gave no electronic permittivity. The hybrid's run starts from a semilocal one with whole bands filled, and that did not reach self-consistency, as can happen where it has no gap. So PBEsol stood in for HSE06, with a U of 2.4 eV on V. In our tests PBEsol+U's value was 8 to 34% above HSE06's in seven magnets, and 81% in one with a narrow gap, so it doesn't compare well with another crystal's in HSE06.", "Of the 10.3 that the ions add to the mean permittivity, 1.45 comes from the vibration at 455 cm⁻¹ (kinetic energy 82% O and 18% V), 1.25 from that at 494 cm⁻¹ (81% O and 19% V) and 0.84 from that at 334 cm⁻¹ (78% O and 22% V). The lowest vibration that adds 0.1 or more is at 158 cm⁻¹ (79% V and 21% O), and adds 0.15. The polar vibrations' mean frequency, weighted by what each adds and taken over inverse squares, is 351 cm⁻¹. That leaves out those under 158 cm⁻¹, which together add only 0.06.", "The lowest optical vibration's kinetic energy is 76% V and 24% O, and the highest one's 79% O and 21% V.", "With so narrow a gap the electronic permittivity can be far off.", "The structure's symmetry forbids piezoelectricity.", "For comparison, the crystal was relaxed again and calculated wholly in PBEsol, with a U of 2.4 eV on V. Its volume there is 0.7% smaller. That gives a mean electronic permittivity of 10.71 and a static one of 20.8, with the lowest vibration at 90 cm⁻¹. That relaxation, and any run in PBEsol with phonons or Berry phases, count in this record's times, but not in its values."]}, "run_times": {"this_property": ["r²SCAN+U finite-difference Γ-point phonons with their ground state (32 atoms, 120 k-points, spin-polarised): 1.7 h on 16 vCPUs (AMD EPYC).", "r²SCAN+U single point with Berry-phase polarisation, 49 runs (32 atoms, 192 k-points, spin-polarised): 5.1 to 12 min each on 16 vCPUs (AMD EPYC), summing to 7.6 h.", "HSE06 single point (32 atoms, 36 k-points, spin-polarised): 30 min on 16 vCPUs (AMD EPYC).", "HSE06 DFPT permittivity and Born charges with their ground state, with its SCF unconverged, 2 runs (32 atoms, 36 k-points, spin-polarised): 2.4 to 3.0 min each on 32 vCPUs (AMD EPYC).", "PBEsol+U single point, 2 runs (32 atoms, 36 k-points, spin-polarised): 33 to 38 s each on 4 vCPUs (AMD EPYC).", "PBEsol+U single point, 2 runs (32 atoms, spin-polarised): 20 s (120 k-points) and 32 s (144 k-points) on 16 vCPUs (AMD EPYC).", "PBEsol+U search for the lowest filling of the orbitals (32 atoms, 8 k-points, spin-polarised, light settings): 3.2 min on 4 vCPUs (AMD EPYC).", "PBEsol+U single point with band energies, 6 runs (32 atoms, 120 k-points, spin-polarised): from 23 s (bands at 10 k-points) to 61 s (bands at 132 k-points) on 16 vCPUs (AMD EPYC), summing to 3.6 min.", "PBEsol+U DFPT permittivity and Born charges with their ground state (32 atoms, 120 k-points, 6×6×6 k-mesh for the field's response in a reduced basis, spin-polarised): 12 min on 32 vCPUs (AMD EPYC).", "PBEsol+U relaxation, 2 runs (32 atoms, spin-polarised): 28 s (120 k-points, 2 steps) and 61 s (60 k-points, 11 steps) on 16 vCPUs (AMD EPYC).", "PBEsol+U DFPT Γ-point phonons, permittivity and Born charges with their ground state (32 atoms, 120 k-points, 6×6×6 k-mesh for the field's response in a reduced basis, spin-polarised): 2.1 h on 32 vCPUs (AMD EPYC).", "Together these used 237 vCPU-hours."]}}